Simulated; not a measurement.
{"formula": "WHCl6", "space_group": "P-1", "property": "band gap", "method": {"name": "HSE06, without phonons or spin–orbit coupling", "program": "dft", "known_error": "In our one test on a magnet of a 4d or 5d metal HSE06's gap was about 2 eV wider than the measured one, and in 44 magnetic insulators of 3d metals it missed by 0.7 eV on average."}, "notes": ["Whether the gap is direct is judged in the zone of the magnetic cell, which is twice as large as the crystal's primitive cell and folds its bands.", "Spin–orbit coupling, which is left out, may change this gap.", "An atomic sphere holds only a third to three quarters of a 4d or 5d ion's spin.", "The remaining notes are on the crystal's structure and ground state.", "The magnetic orders were compared without spin–orbit coupling, which is strong on W, and can change which is lowest.", "r²SCAN+U+rVV10 can choose the wrong magnetic order, or give one to a crystal that really has none.", "A U can give moments to a compound with one d electron that really has none, as it does the metal SrVO₃, and VO₂, whose ions really pair."], "caution": "The crystal's structure or ground state is in some doubt; see the notes after the results.", "structure": {"cell": {"a": 6.424, "b": 6.111, "c": 6.231, "alpha": 60.74, "beta": 62.11, "gamma": 64.76}, "sites": [["W", "1a", 0, 0, 0], ["H", "1d", 0.5, 0, 0], ["Cl", "2i", 0.2367, 0.2434, 0.609], ["Cl", "2i", 0.2355, 0.6297, 0.9128], ["Cl", "2i", 0.2615, 0.9297, 0.2219]], "relaxed_in": "r²SCAN+U+rVV10 (U = 3 eV on W)", "starting_structure": "a calculated one from the Alexandria database"}, "values": {"band_gap_eV": 1.31, "gap_type": "indirect", "least_direct_gap_eV": 1.4, "band_gap_with_spin_orbit_eV": null, "sizes_of_the_largest_moments_within_atomic_spheres_μB": {"W": 0.56}}, "ground_state": {"method": "r²SCAN+U+rVV10", "program": "dft", "energy_above_hull_meV_per_atom": 33, "band_gap_eV": 1.26, "band_gap_with_spin_orbit_eV": 1.23, "magnetic_order": "antiferromagnetic"}, "notes_on_the_results": {"notes": ["HSE06 with spin–orbit coupling isn't set up here for magnets. The change that the coupling makes in r²SCAN+U+rVV10 would leave a gap of 1.28 eV, but what it does to this partly filled shell there needn't hold in HSE06.", "The remaining notes are on the crystal's structure and ground state.", "The gap in r²SCAN+U+rVV10 may be too narrow, but a U on Mo or W can also open a gap in a crystal that is really a metal."]}, "run_times": {"this_property": ["HSE06 single point with band energies, 2 runs (16 atoms, 24 k-points, bands at 6 k-points, spin-polarised): 44 to 63 s each on 16 vCPUs (Intel Xeon).", "PBEsol+U single point, 2 runs (16 atoms, 12 k-points, spin-polarised): 9 to 12 s each on 4 vCPUs (Intel Xeon).", "PBEsol+U search for the lowest filling of the orbitals (16 atoms, 12 k-points, spin-polarised, light settings): 74 s on 4 vCPUs (Intel Xeon).", "Together these used 35 vCPU-minutes."]}}